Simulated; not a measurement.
{"formula": "Cs2AgBiCl6", "space_group": "Fm-3m", "property": "relaxed structure and ground state", "method": {"name": "vdW-DF3-opt2", "program": "VASP 6.6.1", "in_general": "The crystal is relaxed with density functional theory in VASP, a plane-wave PAW code, using vdW-DF3-opt2, a nonlocal van der Waals functional, with spin. DFT starts from a learned potential's guess (PET-MAD or PET-OMat) where that lies near the starting structure, and from the starting structure too where the guess goes far. A few collinear magnetic orders are tried wherever a moment survives, and the relaxation keeps the starting symmetry unless such an order lowers it. All this is at 0 K, for perfectly ordered crystals, without zero-point energy, spin–orbit coupling or a Hubbard U. VASP gives the energies, forces and stresses, and our own optimiser moves the atoms and the cell, with the stress corrected for the finite cutoff.", "caveats": ["Spin–orbit coupling, which is left out, may narrow or close this gap. In our tests on 266 insulators with bismuth, pooled over methods from PBE and r²SCAN to hybrids and G₀W₀, it took 0.45 eV off the gap in the median, and up to 1.7."]}, "structure": {"cell": {"a": 10.725}, "sites": [["Cs", "8c", 0.25, 0.25, 0.25], ["Ag", "4a", 0, 0, 0], ["Bi", "4b", 0.5, 0.5, 0.5], ["Cl", "24e", 0.2478, 0, 0]], "relaxed_in": "vdW-DF3-opt2", "starting_structure": "a measured one from the Crystallography Open Database", "before_relaxation": {"space_group": "Fm-3m", "cell": {"a": 10.793}, "sites": [["Cs", "8c", 0.25, 0.25, 0.25], ["Ag", "4a", 0, 0, 0], ["Bi", "4b", 0.5, 0.5, 0.5], ["Cl", "24e", 0.2522, 0, 0]]}}, "values": {"volume_Å3_per_atom": 30.85, "density_g_per_cm3": 4.28, "formation_energy_eV_per_atom": -1.529, "band_gap_eV": 1.68, "least_direct_gap_eV": 2.71, "magnetic_order": "none"}, "measured": ["Measured at an unlisted temperature: a = 10.793 Å (Gao et al., RSC Advances, 2024; COD 7249637). The relaxed volume is 1.9% smaller. In the measured cell, the relaxed fractional coordinates put every atom within 0.05 Å of its measured place."], "notes_on_the_results": {"notes": ["Relaxed Cs₂AgBiCl₆: space group Fm-3m, 10 atoms in the primitive cell, 30.85 Å³ per atom, 4.28 g/cm³", "Neighbours: Cs has 12 Cl at 3.79 Å [CsCl₁₂ cuboctahedron]. Ag has 6 Cl at 2.66 Å [AgCl₆ octahedron]. Bi has 6 Cl at 2.71 Å [BiCl₆ octahedron]. Cl has 1 Ag at 2.66 Å, 1 Bi at 2.71 Å (Ag–Cl–Bi 180°) and 4 Cs at 3.79 Å.", "Formation energy: −1.529 eV per atom, from bcc Cs (space group Im-3m), fcc Ag (space group Fm-3m), rhombohedral Bi (space group R-3m) and Cl₂ molecules.", "Magnetism: no moments survive from a start with parallel spins.", "Band gap (vdW-DF3-opt2): 1.68 eV, indirect, from X to L. The least direct gap is 2.71 eV, at a point near k = (0.76, 0.5, 0.24). Spin–orbit coupling, which is left out, may narrow or close this gap. In our tests on 266 insulators with bismuth, pooled over methods from PBE and r²SCAN to hybrids and G₀W₀, it took 0.45 eV off the gap in the median, and up to 1.7. Here k is in the reciprocal axes of the conventional cell."]}, "run_times": {"this_calculation": ["VASP, vdW-DF3-opt2 single point, 2 runs (10 atoms): 45 s (4×4×4 k-mesh) and 53 s (16 k-points, spin-polarised, light settings) on 16 vCPUs (AMD EPYC).", "The learned potential PET-OMat, finite-difference Hessian to precondition DFT's relaxation (10 atoms): 10 s on 4 vCPUs (AMD EPYC).", "VASP, vdW-DF3-opt2 relaxation (10 atoms, 16 k-points, 3 steps): 1.9 min on 16 vCPUs (Intel Xeon).", "VASP, vdW-DF3-opt2 single point with band energies (10 atoms, 3×3×3 k-mesh, bands at 49 k-points): 1.7 min on 16 vCPUs (AMD EPYC).", "Together these used 84 vCPU-minutes."]}}